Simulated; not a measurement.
{"formula": "MnAuAsO", "space_group": "P4/nmm", "property": "electric field gradients and quadrupole couplings", "method": {"name": "r²SCAN", "program": "dft", "known_error": "These runs use the DFT code's usual PAW data, as the ground state did."}, "notes": ["The gradients are for atoms at rest. Vzz is the tensor's principal value of largest size. A coupling is the size of eQVzz/h, for the isotope's tabulated quadrupole moment Q (Stone, IAEA, INDC(NDS)-0833, 2021).", "Spin–orbit coupling is left out, which can move the gradients at and beside Au. In our tests it moved some heavy elements' by next to nothing, and Bi's in Bi₂Se₃ by over half.", "The gradients are those of the magnetic state, whose order, uneven filling of the orbitals or slight distortion can give a site a gradient or an asymmetry that the structure's symmetry forbids. Where it makes a site's atoms differ, the largest is given. An NQR line leaves out the hyperfine field of that order, which would split it.", "The remaining notes are on the crystal's structure and ground state.", "r²SCAN can give a metal moments that are too large, or that the real one lacks, and can choose the wrong order."], "caution": "Some of these results are doubtful; see the notes after them.", "values": {"sites": {"Mn": {"Vzz_1e21_V_per_m2": 6.58, "asymmetry": 0.0, "isotope": "55Mn", "quadrupole_coupling_size_MHz": 52.5, "highest_NQR_line_MHz": 15.7}, "Au": {"Vzz_1e21_V_per_m2": 3.93, "asymmetry": 0.0, "Vzz_axis": "along c", "isotope": "197Au", "quadrupole_coupling_size_MHz": 52.0, "highest_NQR_line_MHz": 26.0}, "As": {"Vzz_1e21_V_per_m2": -4.25, "asymmetry": 0.0, "isotope": "75As", "quadrupole_coupling_size_MHz": 31.9, "highest_NQR_line_MHz": 16.0}, "O": {"Vzz_1e21_V_per_m2": -5.32, "asymmetry": 0.0, "isotope": "17O", "quadrupole_coupling_size_MHz": 3.3, "highest_NQR_line_MHz": 0.989}}}, "structure": {"origin_choice": 2, "cell": {"a": 4.07, "c": 8.984}, "sites": [["Mn", "2c", 0.25, 0.25, 0.4682], ["Au", "2a", 0.75, 0.25, 0], ["As", "2c", 0.25, 0.25, 0.1774], ["O", "2b", 0.75, 0.25, 0.5]], "relaxed_in": "r²SCAN", "starting_structure": "a calculated one from the Open Quantum Materials Database"}, "ground_state": {"method": "r²SCAN", "program": "dft", "energy_above_hull_meV_per_atom": 283, "magnetic_order": "antiferromagnetic"}, "notes_on_the_results": {"notes": ["By Löwdin's projections in the DFT code, Au's d orbitals hold 9.59 electrons, and dxy + dx²−y² − (dxz + dyz)/2 − dz² is +0.05, with z along the axis of Vzz. These counts move charge from anions to cations, so they compare only between sites with like neighbours, and to about 0.03 electron. A positive imbalance makes Vzz more positive, but uneven p orbitals, which aren't counted, often outweigh it.", "The gradient at Au is less sure than the known error says. Those of linear gold(I) were 11 to 38% too small, and those of square-planar gold(III) up to 1.9 mm/s off, most of all where the measured one is near zero.", "At Mn, As and O, a coarser mesh of k-points may change the gradient by up to a quarter, or by 0.04 × 10²¹ V/m² where it is small."]}, "run_times": {"this_property": ["r²SCAN single point with electric field gradients (16 atoms, 676 k-points, spin-polarised): 29 s on 16 vCPUs (AMD EPYC).", "r²SCAN single point with electric field gradients on a coarser k-mesh as a check (16 atoms, 288 k-points, spin-polarised): 87 s on 4 vCPUs (Intel Xeon).", "r²SCAN single point (16 atoms, 288 k-points, spin-polarised): 57 s on 16 vCPUs (AMD EPYC).", "Together these used 29 vCPU-minutes."]}}